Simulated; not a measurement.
{"formula": "Bi3O2(PO4)2", "space_group": "P-1", "property": "Bader charges", "method": {"name": "r²SCAN, with Bader's analysis of the density", "program": "our DFT code", "known_error": "In our tests on over 100 crystals, our DFT code's and VASP's mean charges of an element differed by 0.01 e in the median, and by about 0.3 e at most, in perchlorates, where our DFT code's match a calculation with all the electrons."}, "notes": ["Sites are numbered by element in the order of the structure's list, and are given only where an element's atoms differ by 0.05 e or more.", "A Bader charge is not an oxidation state: in a salt it's usually smaller, and in an alloy it also counts how the atoms share the space.", "Our own script averages the atoms' charges, and gives any maximum of the density on a bond between two like atoms of a non-metal or metalloid to those atoms.", "Electrons between the atoms, as in an electride, count as an atom's unless the density has a maximum there.", "The values leave out spin–orbit coupling.", "The remaining notes are on the crystal's structure and ground state.", "Without a U, r²SCAN can turn an insulating oxide or halide with moments into a metal.", "r²SCAN can give a metal moments that are too large, or that the real one lacks, and can choose the wrong order."], "caution": "The crystal's structure or ground state is in some doubt; see the notes after the results.", "values": {"mean_charges_e": {"Bi": 2.11, "P": 3.86, "O": -1.4}, "charges_of_unlike_sites_e": {"Bi1": 2.19, "Bi2": 2.06, "Bi3": 2.07, "O1": -1.5, "O2": -1.2, "O3": -1.48, "O4": -1.47, "O5": -1.16, "O6": -1.44, "O7": -1.46, "O8": -1.44, "O9": -1.41, "O10": -1.5}, "mean_basin_volumes_Å3": {"Bi": 17.7, "P": 2.8, "O": 14.7}}, "structure": {"cell": {"a": 6.762, "b": 7.561, "c": 9.344, "alpha": 106.56, "beta": 92.47, "gamma": 113.22}, "sites": [["Bi", "2i", 0.0649, 0.2165, 0.4297], ["Bi", "2i", 0.161, 0.8642, 0.9887], ["Bi", "2i", 0.3213, 0.3063, 0.8219], ["P", "2i", 0.157, 0.6042, 0.245], ["P", "2i", 0.4548, 0.7376, 0.7319], ["O", "2i", 0.0258, 0.3866, 0.8547], ["O", "2i", 0.0721, 0.0458, 0.8777], ["O", "2i", 0.1454, 0.3864, 0.1836], ["O", "2i", 0.1316, 0.6513, 0.4113], ["O", "2i", 0.1528, 0.104, 0.6085], ["O", "2i", 0.2707, 0.81, 0.7298], ["O", "2i", 0.3649, 0.5025, 0.6597], ["O", "2i", 0.3766, 0.7552, 0.223], ["O", "2i", 0.3635, 0.1572, 0.3475], ["O", "2i", 0.4592, 0.2047, 0.0966]], "relaxed_in": "r²SCAN", "starting_structure": "a calculated one from the Materials Project"}, "ground_state": {"method": "r²SCAN", "program": "our DFT code", "energy_above_hull_meV_per_atom": 84, "magnetic_order": "ferromagnetic", "kind_of_order_is_decided_in_this_method": false}, "notes_on_the_results": {"notes": ["The remaining notes are on the crystal's structure and ground state.", "Another structure of this formula, one from the Materials Project in space group P-1 too but with its atoms arranged differently, lies 29 meV per atom below the crystal.", "The magnetic order is undecided, since the lowest states are too close to rank with confidence.", "The ground state's Fermi level lies about 0.3 eV below a gap of about 4.0 eV, with 2 holes between them for every 30 atoms.", "By the formula's charges, its Bi has a partly filled s shell, so in the real crystal those ions may split into two valences, and have no moments. In our tests the lowest forms of BaBiO₃, SrBiO₃ and BiO₂ had two Bi sites and no moments."]}, "run_times": {"this_property": ["Our DFT code, r²SCAN single point with Bader charges (30 atoms, 252 k-points, spin-polarised): 1.8 min on 16 vCPUs (AMD EPYC)."]}}